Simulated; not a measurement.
{"formula": "Tl5PSe4Br2", "space_group": "Amm2", "property": "orbital make-up of the electronic states", "method": {"name": "r²SCAN+rVV10, with Löwdin's projections of the states", "program": "our DFT code", "known_error": "In our tests on 61 crystals, our DFT code and VASP agreed within 0.05 eV on a centre and 1 point on a share nine times in ten, but another choice of orbitals often changes a share by 10 to 60% of itself, and typically moves a centre by 0.1 eV, or by 0.3 for an early metal's d and 0.7 for a metal's p."}, "notes": ["Our DFT code projects the states on free atoms' orbitals, made orthogonal by Löwdin's method, and our own script averages over energy, so counts and shares are approximate.", "A shell's centre is the mean energy of the middle 80% of its filled states, over all its element's atoms, and its marks are the means around their 10% and 90% points. Its count includes its share of the bonds, so a formally empty shell has one too.", "Energies are from the valence-band top, and states are counted down to −17 eV. A shell may have gaps between its marks, so its centre is a mean and needn't be a level. Weight in a distant band can pull a mark far out, and the centre too.", "The shares of the highest filled and the lowest empty state are means over any states that are degenerate with them. Those within 0.3 eV can differ, since a flatter band nearby can outweigh that state.", "The rest of the states lies in shells that aren't named, such as most elements' outer s, or in no orbital, as between the atoms.", "These states are calculated without spin–orbit coupling, which would split Br 4p, Se 4p and Tl 6p.", "The remaining notes are on the crystal's structure and ground state.", "Without spin–orbit coupling, a narrow gap in r²SCAN+rVV10 of a compound of Sb, Te, Hg or Tl can be too wide as well as too narrow.", "With spin–orbit coupling a gap in r²SCAN+rVV10 is usually too narrow, so it needn't be nearer the real one than the gap without."], "caution": "The crystal's structure or ground state is in some doubt; see the notes after the results.", "values": {"filled_shells": {"Tl 6s": {"electrons_per_atom": 1.9, "centre_eV": -4.51, "lower_mark_eV": -6.0, "upper_mark_eV": -1.0}, "Tl 6p": {"electrons_per_atom": 1.0, "centre_eV": null, "lower_mark_eV": null, "upper_mark_eV": -1.1}, "P 3p": {"electrons_per_atom": 3.0, "centre_eV": null, "lower_mark_eV": null, "upper_mark_eV": -3.9}, "Se 4p": {"electrons_per_atom": 4.4, "centre_eV": -2.31, "lower_mark_eV": null, "upper_mark_eV": -0.6}, "Br 4p": {"electrons_per_atom": 5.4, "centre_eV": -2.37, "lower_mark_eV": -4.3, "upper_mark_eV": -1.1}}, "shares_within_0.3_eV_of_the_valence_band_top_percent": {"Se 4p": 65, "Tl 6s": 17, "Br 4p": 13, "Tl 6p": 3, "the rest": 1}, "shares_within_0.3_eV_of_the_conduction_band_bottom_percent": {"Tl 6p": 51, "Se 4p": 24, "Tl 6s": 4, "P 3p": 2, "Br 4p": 1, "the rest": 18}, "shares_of_the_highest_filled_state_percent": {"Se 4p": 49, "Tl 6s": 28, "Br 4p": 21, "Tl 6p": 1, "the rest": 1}, "shares_of_the_lowest_empty_state_percent": {"Tl 6p": 49, "Se 4p": 26, "Tl 6s": 5, "the rest": 20}}, "structure": {"cell": {"a": 9.69, "b": 9.731, "c": 8.079}, "sites": [["Tl", "2a", 0, 0, 0], ["Tl", "8f", 0.2602, 0.1821, 0.4215], ["P", "2b", 0.5, 0, -0.0181], ["Se", "4c", 0.3115, 0, 0.8265], ["Se", "4e", 0.5, 0.1879, 0.1366], ["Br", "4d", 0, 0.2064, 0.6882]], "relaxed_in": "r²SCAN+rVV10", "starting_structure": "a calculated one from the Alexandria database"}, "ground_state": {"method": "r²SCAN+rVV10", "program": "our DFT code", "energy_above_hull_meV_per_atom": 44, "magnetic_order": "none"}, "notes_on_the_results": {"notes": ["Part of Tl 6p lies far down, among the s bands, which pull its lower mark down to −13.6 eV, and can pull its centre too, which comes out at −4.01 eV, so neither is given as a value.", "Part of P 3p lies far down, among the s bands, which pull its lower mark down to −13.0 eV, and can pull its centre too, which comes out at −6.56 eV, so neither is given as a value.", "Part of Se 4p lies far down, among the s bands, which pull its lower mark down to −6.0 eV, so that isn't given as a value.", "The remaining notes are on the crystal's structure and ground state.", "The crystal's relaxation moved far from the starting structure."]}, "run_times": {"this_property": ["Our DFT code, r²SCAN+rVV10 single point with density of states (12 atoms, 48 k-points, 486-point k-mesh for the density of states): 74 s on 16 vCPUs (Intel Xeon)."]}}